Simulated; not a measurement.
{"formula": "Ni2Pd9Bi", "space_group": "P4/mmm", "property": "Bader charges", "method": {"name": "r²SCAN, with Bader's analysis of the density", "program": "our DFT code", "known_error": "In our tests on over 100 crystals, our DFT code's and VASP's mean charges of an element differed by 0.01 e in the median, and by about 0.3 e at most, in perchlorates, where our DFT code's match a calculation with all the electrons."}, "notes": ["Sites are numbered by element in the order of the structure's list, and are given only where an element's atoms differ by 0.05 e or more.", "A Bader charge is not an oxidation state: in a salt it's usually smaller, and in an alloy it also counts how the atoms share the space.", "Our own script averages the atoms' charges, and gives any maximum of the density on a bond between two like atoms of a non-metal or metalloid to those atoms.", "Electrons between the atoms, as in an electride, count as an atom's unless the density has a maximum there.", "The values leave out spin–orbit coupling.", "The remaining notes are on the crystal's structure and ground state.", "r²SCAN can give a metal moments that are too large, or that the real one lacks, and can choose the wrong order."], "caution": "The crystal's structure or ground state is in some doubt; see the notes after the results.", "structure": {"cell": {"a": 3.956, "c": 11.633}, "sites": [["Ni", "2g", 0, 0, 0.344], ["Pd", "1c", 0.5, 0.5, 0], ["Pd", "2e", 0, 0.5, 0.5], ["Pd", "2h", 0.5, 0.5, 0.3417], ["Pd", "4i", 0, 0.5, 0.1832], ["Bi", "1a", 0, 0, 0]], "relaxed_in": "r²SCAN", "starting_structure": "a calculated one from the Alexandria database"}, "values": {"mean_charges_e": {"Ni": 0.36, "Pd": -0.16, "Bi": 0.7}, "charges_of_unlike_sites_e": {"Pd1": -0.26, "Pd2": -0.13, "Pd3": -0.11, "Pd4": -0.18}, "mean_basin_volumes_Å3": {"Ni": 11.5, "Pd": 15.7, "Bi": 18.1}}, "ground_state": {"method": "r²SCAN", "program": "our DFT code", "energy_above_hull_meV_per_atom": 56, "magnetic_order": "ferromagnetic", "kind_of_order_is_decided_in_this_method": false}, "notes_on_the_results": {"notes": ["The remaining notes are on the crystal's structure and ground state.", "The magnetic order is undecided, since an order that lay near or below parallel spins in rougher runs has no final run on this structure.", "A distortion to a lower symmetry shifts atoms by up to 0.03 Å, which is averaged out in the structure that is given."]}, "run_times": {"this_property": ["Our DFT code, r²SCAN single point with Bader charges (48 atoms, 126 k-points, spin-polarised): 16 min on 16 vCPUs (Intel Xeon)."]}}